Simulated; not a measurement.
{"step": "SiBrCl3* → SiBrCl2* + Cl*", "face": "Mo₃Si(110)", "about": "Part of a network of reactions for the thermal atomic layer deposition of Mo3Si on itself. The slab was cut from the crystal at rev-vdW-DF2's lattice (a = 4.891 Å), and is 6.7 Å thick, with its lowest 44% of atoms held and Si outermost. In rev-vdW-DF2 it had the lowest surface energy of 15 endings of 5 low-index faces that aren't polar, each in its smallest cell, at chemical potentials midway between those of the film's equilibria with its two neighbouring solids. In rev-vdW-DF2's tests of this slab with Cl, CO and an adatom, a finer k-mesh than the energies' moved an energy of adsorption by up to 0.008 eV (0.5%), a wider cell (where the site was the same) by 0.005 eV (0.3%), and more held layers by 0.05 eV (3.1%), where the percentages are of those energies' mean size.", "method": "Plane-wave PAW DFT in our DFT code. rev-vdW-DF2 made the structures and vibrations, from starts that learned potentials proposed, and r²SCAN+rVV10, optB88-vdW and RPBE are single points on those structures. optB88-vdW is close kin to rev-vdW-DF2, so their agreement shows little, and RPBE has no dispersion, so it binds large fragments too weakly. A star marks what is adsorbed. Each fragment is alone in its cell on a clean face, where a film that grows is crowded and rough. Energies are electronic, with no zero-point energy unless they say so. The slab is Mo48Si24, with its lowest 32 atoms held, in a cell of 1.35 nm² by 25 Å, with a dipole correction. Its k-mesh is 2×2 shifted for structures and 3×3 shifted for energies, which are extrapolated from a Gaussian smearing of 0.2 eV. Each energy had a search for lower electronic states. rev-vdW-DF2's also tested for a magnet, and the other methods have spin only where it found one. Wavenumbers are with the slab held still, so by the reduced mass the stretch of a bond to one of its atoms is too low, by up to about half where that atom is much the lighter. Reactants and products are each at their lowest found, and apart, from runs that aren't among those timed here. For a metal complex that any cycle doses, a whole silane, H2, O2, O3 and N2O, that is only among the forms in which it lands from the gas. Free molecules and solids were relaxed in rev-vdW-DF2 too, in cells and meshes of their own, and each method has one cutoff for them and the slab. Atoms count as bonded within 1.22 times the sum of their covalent radii plus 0.1 Å, and hollows of different stacking aren't told apart.", "search": "The learned potential PET-MAD began 18 scans and 40 guesses with the bonds half made, and refined the lowest. Another learned potential climbed from 32 copies of the lowest tops. DFT tried 2 of the lowest paths, and a lower one may exist. Moves between sites and conformers are taken to be faster than the step. One calculator jumped between all these structures, which is the likely cause of any warning on its trajectory's energy.", "known_errors": ["Against 15 barriers of small molecules on Ru, Rh, Ir and NiAl, derived from measurements (three are those of functionals that match molecular beams, one of them RPBE), the mean absolute error was 0.41 eV (46% of the mean size) in rev-vdW-DF2, 0.50 (55%) in r²SCAN+rVV10, 0.35 (39%) in optB88-vdW and 0.16 (18%) in RPBE. On average rev-vdW-DF2 put the 7 from the gas 0.56 eV (77%) too low, the 5 splittings on the surface 0.29 eV (31%) too low and the 3 recombinations 0.28 eV (22%) too high. In rev-vdW-DF2, 29 differences between them of over 0.2 eV (0.87 on average) were 58% off, and 86% had the right sign. So rev-vdW-DF2 missed our pass mark (0.2 eV and 25%, with differences under 50% off and 85% right in sign). RPBE met it. Trends between faces are barely tested. No measured case had a halogen, a precursor or a large ligand, or was on Mo or a silicide.", "A random 162 steps were searched again on PET-MAD alone, about three times as hard and from another seed. In rev-vdW-DF2 its top was over 0.1 eV lower (about 14% of a typical barrier) in 24, and that much higher in 11. Only 10 of the lower ones were converged saddles that lead to the products, and those were at most 0.5 eV lower.", "As a test of the program alone, VASP made r²SCAN+rVV10 single points on the same structures for 1099 steps of smaller fragments without spin. Its barriers differed from our DFT code's by a mean 0.004 eV (0.6% of their mean size), and by at most 0.03."], "outcome": "The top is a saddle that was converged on DFT's forces, with a negative curvature along its mode. DFT relaxations from its two sides gave the structures before and after it. Those could stop at 0.05 eV/Å, so either may be a shelf and no true minimum. It's the highest point of a path of several stages, not all of which DFT followed. The reactants are still whole on both sides of this saddle, so it only changes how they're bound. A further search went on from there towards the products, and its top lies 0.91 eV lower in rev-vdW-DF2.", "top_above_the_reactants_eV": {"rev-vdW-DF2": 0.17, "r²SCAN+rVV10": 0.28, "optB88-vdW": 0.22, "RPBE": 0.44, "range": "0.27 eV, 97% of their mean size (0.11 eV without RPBE)"}, "top_above_the_free_molecule_eV": {"rev-vdW-DF2": -0.34, "r²SCAN+rVV10": -0.27, "optB88-vdW": -0.38, "RPBE": 0.78, "range": "1.16 eV, 262% of their mean size (0.11 eV without RPBE)", "signs": "differ, but only by RPBE's"}, "reaction_energy_eV": {"rev-vdW-DF2": -1.3, "r²SCAN+rVV10": -1.14, "optB88-vdW": -1.26, "RPBE": -0.97, "range": "0.33 eV, 28% of their mean size (0.16 eV without RPBE)", "signs": "agree"}, "rates": {"about": "By transition-state theory, at kT/h over the highest in free energy of the top and the two sides, with no tunnelling, diffusion or count of equivalent paths. Where two fragments meet, a constant is per site, and is to be multiplied by both coverages. The adsorbate's atoms vibrate harmonically on a rigid slab, with imaginary modes and those under 50 cm⁻¹ raised to that, which understates the entropy of what is loosely bound.", "°C": [200, 300, 400], "forward": {"rev-vdW-DF2_zero_point_change_to_the_top_eV": -0.02, "rev-vdW-DF2_prefactor_over_the_top_at_300_°C_per_s": "1.7e+12", "log10_rate_constant_per_s": {"rev-vdW-DF2": [10.6, 10.9, 11.1], "r²SCAN+rVV10": [9.5, 10.0, 10.3], "optB88-vdW": [10.1, 10.5, 10.8], "RPBE": [7.8, 8.6, 9.1], "range": [2.8, 2.3, 2.0], "range_without_RPBE": [1.1, 0.9, 0.8]}}, "backward": {"rev-vdW-DF2_zero_point_change_to_the_top_eV": 0.01, "rev-vdW-DF2_prefactor_over_the_top_at_300_°C_per_s": "2.7e+12", "log10_rate_constant_per_s": {"rev-vdW-DF2": [-3.3, -0.6, 1.3], "r²SCAN+rVV10": [-2.7, -0.1, 1.8], "optB88-vdW": [-3.3, -0.6, 1.4], "RPBE": [-2.6, 0.0, 1.9], "range": [0.7, 0.6, 0.6], "range_without_RPBE": [0.6, 0.5, 0.5]}}, "from_the_gas": {"about": "Of an ideal gas that is trapped at every collision, and then either leaves or takes this step, on 15 sites a nm².", "collisions_per_site_and_s_at_10_Pa": [5500.0, 5000.0, 4600.0], "log10_chance_per_collision": {"rev-vdW-DF2": [-1.1, -1.5, -1.8], "r²SCAN+rVV10": [-1.8, -2.1, -2.3], "optB88-vdW": [-0.7, -1.2, -1.5], "RPBE": [-13.0, -11.4, -10.2], "range": [12.3, 10.2, 8.7], "range_without_RPBE": [1.1, 0.9, 0.8]}}}, "in_rev-vdW-DF2": {"apart": {"SiBrCl3*": "Br to 1 Mo", "Cl*": "Cl to 1 Mo and 1 Si", "SiBrCl2*": "Si to 1 Mo; Br to 1 Mo"}, "along_the_path": {"before": {"eV_against_the_top_on_the_structures_mesh": -0.17, "parting_Cl1–Si2_Å": 2.04, "bonded": "Br to 1 Mo"}, "top": {"eV_against_the_top_on_the_structures_mesh": 0.0, "parting_Cl1–Si2_Å": 2.12, "bonded": "Cl to 1 Mo; Br to 1 Mo"}, "after": {"eV_against_the_top_on_the_structures_mesh": -1.23, "parting_Cl1–Si2_Å": 2.18, "bonded": "Cl to 1 Mo (×2); Si to 1 Si; Br to 1 Mo"}}, "at_the_top": {"bonds_to_the_slab_Å": {"Cl1–Mo(s)": [2.78], "Br5–Mo(s)": [2.74]}, "own_bonds_Å": {"Cl1–Si2": 2.12, "Si2–Cl3": 2.07, "Si2–Cl4": 2.07, "Si2–Br5": 2.34}, "bader_charge_e": -0.23, "bader_charges_e": {"Cl1": -0.71, "Si2": 2.42, "Cl3": -0.71, "Cl4": -0.71, "Br5": -0.52}, "work_function_eV": {"clean": 4.7, "with_it": 4.72}, "d_band_centre_of_the_bonded_atoms_when_clean_eV": -0.28, "largest_move_of_a_slab_atom_Å": 0.1, "wavenumbers_cm-1": "88i 32 40 50 62 81 103 126 147 154 195 253 431 498 524", "structure_Å": "Cl1 0.00 0.00 2.28; Si2 0.76 1.86 2.94; Cl3 2.82 1.90 3.11; Cl4 0.15 1.84 4.92; Br5 -0.58 3.63 2.19; Mo(s) 0.11 0.18 -0.50; Mo(s) -0.74 3.23 -0.52"}}, "notes": ["SiBrCl3* is taken as it lands from the gas, with no full bond from its Si to the slab. A form with one may be much lower, and may be the one in which it lands on another face.", "In RPBE the reactant lies above the free molecule at this structure, so that method's rates here mean little."], "run_times": ["a search for a fragment's poses with the learned potential PET-MAD (77 atoms): 736 s on 16 vCPUs (AMD EPYC).", "a search for a step's saddles with the learned potential PET-MAD, 2 runs (77 atoms): 700 to 1,567 s each on 16 vCPUs (AMD EPYC).", "rev-vdW-DF2 search for a saddle and its ends in our DFT code, with the learned potential PET-MAD choosing the steps, 2 runs (77 atoms): 706 to 731 s each on 16 vCPUs (AMD EPYC).", "rev-vdW-DF2 relaxation of a slab in our DFT code (72 atoms): 31 s on 16 vCPUs (AMD EPYC).", "rev-vdW-DF2 single point on a slab in our DFT code, with a search for lower electronic states, 3 runs (72 to 77 atoms): 15 to 387 s each on 16 vCPUs (AMD EPYC).", "r²SCAN+rVV10 single point on a slab in our DFT code, with a search for lower electronic states, 2 runs (72 to 77 atoms): 108 to 204 s each on 16 vCPUs (AMD EPYC).", "optB88-vdW single point on a slab in our DFT code, with a search for lower electronic states, 2 runs (72 to 77 atoms): 43 to 67 s each on 16 vCPUs (AMD EPYC).", "RPBE single point on a slab in our DFT code, with a search for lower electronic states, 2 runs (72 to 77 atoms): 35 to 50 s each on 16 vCPUs (AMD EPYC).", "searches for saddles and their ends with a learned potential, and not DFT (77 atoms): 19 s on one shared H100.", "rev-vdW-DF2 force constants of an adsorbate by finite differences in our DFT code (77 atoms): 642 s on 16 vCPUs (AMD EPYC)."]}